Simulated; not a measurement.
{"formula": "InAl3(BO3)4", "space_group": "R32", "property": "relaxed structure and formation energy", "method": {"name": "r²SCAN", "program": "dft", "known_error": "On oxides and halides in our tests, it missed measured formation enthalpies by 0.07 eV per atom and volumes by 1% on average. Its competing phases and elements may have used any of our builds. Put on one zero, their energies agreed within 0.13 meV per atom in nine of ten, but about one magnetic run in fifty ended in another state."}, "notes": ["A learned potential took the relaxation's first steps, and DFT finished it. No distortion of lower symmetry was looked for, except any that an order of spins or orbitals brings, so the crystal may be unstable against one.", "The hull is built from a list of measured and predicted phases of these elements, in the same method. Most of those were relaxed by a learned potential and then loosely by DFT, which in a few left the potential's cell as it was.", "A label such as B1 counts that element's sites, in the structure's order.", "Our list of phases has no other structure of this formula, so none was compared.", "The gap in r²SCAN is typically 20 to 30% too narrow, by our tests."], "structure": {"cell": {"a": 9.249, "c": 7.129}, "sites": [["In", "3a", 0, 0, 0], ["Al", "9d", 0.556, 0, 0], ["B", "3b", 0, 0, 0.5], ["B", "9e", 0.446, 0, 0.5], ["O", "9e", 0.5932, 0, 0.5], ["O", "9e", 0.8513, 0, 0.5], ["O", "18f", 0.0324, 0.2145, 0.1828]], "relaxed_in": "r²SCAN", "before_relaxation": {"source": "a calculated one from the Alexandria database", "space_group": "R32", "cell": {"a": 9.335, "c": 7.216}, "sites": [["In", "3a", 0, 0, 0], ["Al", "9d", 0.5558, 0, 0], ["B", "3b", 0, 0, 0.5], ["B", "9e", 0.4464, 0, 0.5], ["O", "9e", 0.5935, 0, 0.5], ["O", "9e", 0.8515, 0, 0.5], ["O", "18f", 0.032, 0.2147, 0.1832]]}}, "values": {"formation_energy_eV_per_atom": -2.784, "energy_above_hull_meV_per_atom": 10, "cohesive_energy_eV_per_atom": 6.39, "band_gap_eV": 3.69, "gap_is_direct": false, "least_direct_gap_eV": 3.78, "density_g_per_cm3": 4.07, "volume_Å3_per_atom": 8.8, "magnetic_order": "none", "dimensions_of_bonding": 3, "is_polar": false, "nearest_neighbours_Å": {"B–O": 1.36, "Al–O": 1.88, "In–O": 2.26}, "neighbours": {"In": "6 O at 2.26 Å [distorted InO₆ trigonal prism]", "Al": "6 O (2 at 1.88 and 4 at 1.90 Å) [AlO₆ octahedron, angles 78 to 100°]", "B1 and B2": "3 O at 1.36 to 1.38 Å", "O1 and O2": "1 B at 1.36 to 1.37 Å and 2 Al at 1.90 Å", "O3": "1 B at 1.38 Å, 1 Al at 1.88 Å (B–O–Al 132°) and 1 In at 2.26 Å"}, "shortest_distances_of_other_pairs_Å": {"Al–Al": 2.96, "In–Al": 3.61}, "lowest_mixture_of_other_formulas": [{"formula": "InAl(BO3)2", "space_group": "R-3", "share_of_atoms": 0.5, "formation_energy_eV_per_atom": -2.63, "structure_is_from": "Alexandria"}, {"formula": "Al4B6O15", "space_group": "R3", "share_of_atoms": 0.312, "formation_energy_eV_per_atom": -2.88, "structure_is_from": "the Materials Project"}, {"formula": "Al8O5(BO4)(BO3)3", "space_group": "C2/m", "share_of_atoms": 0.188, "formation_energy_eV_per_atom": -3.087}], "energy_above_that_mixture_meV_per_atom": 10}, "notes_on_the_results": {"notes": ["Through its 6 O, In shares corners with 6 Al and 6 B. Through its 6 O, Al shares edges with 2 Al, and corners with 2 In and 6 B. Through its 3 O, B1 shares corners with 6 Al. Through its 3 O, B2 shares corners with 2 In and 4 Al.", "The formation energy is relative to tetragonal In, fcc Al, α-rhombohedral B and O₂ molecules.", "No moments survive from a start with parallel spins.", "The band gap is indirect, from a point near k = (0.36, 0.29, 0.5) to Γ. The least direct gap lies at Γ. Here k is in the reciprocal axes of the conventional cell."]}, "run_times": {"relaxation_and_ground_state": ["The learned potential PET-MAD, first guess at the structure, which DFT may not use (20 atoms): 11 s on 4 vCPUs (AMD EPYC).", "r²SCAN single point, 2 runs (20 atoms): 18 s (4×4×4 k-mesh, spin-polarised) and 22 s (208 k-points) on 4 vCPUs (AMD EPYC).", "r²SCAN relaxation (20 atoms, 4×4×4 k-mesh, 6 steps): 19 s on 4 vCPUs (AMD EPYC).", "r²SCAN single point with band energies (20 atoms, 4×4×4 k-mesh, bands at 63 k-points): 8 s on 16 vCPUs (AMD EPYC).", "r²SCAN single point with band energies (20 atoms, 4×4×4 k-mesh, bands at 22 k-points): 14 s on 4 vCPUs (AMD EPYC).", "Together these used 7.7 vCPU-minutes."]}}